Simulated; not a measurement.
{"formula": "Na4ScRh3O8", "space_group": "R-3m", "property": "refractive index and optical absorption", "method": {"name": "r²SCAN by independent particles, moved to HSE06's gap, without excitons, local fields, phonons or spin–orbit coupling", "program": "dft", "known_error": "In our tests on 54 crystals with direct gaps over 1.2 eV, it missed the refractive index measured below the gap by 3% on average, while Abbe numbers were about a quarter too high, and absorption near the edge was often only half the measured."}, "notes": ["If this gap lies between the filled and the empty d levels of Rh, excitations within that shell can absorb light far below it.", "The onsets share the error of HSE06's gap. In our tests on 13 compounds of Ru, Rh or Os without moments, to which it gave under 2.3 eV, HSE06's gap was always wider than the measured one, by 0.35 eV on average.", "Coordinates of k are in the reciprocal axes of the conventional cell.", "The remaining notes are on the crystal's structure and ground state.", "In our tests on compounds of Rh, Ir, Pd, Pt or Au with oxygen or a halogen, the gap in r²SCAN was typically 30 to 50% narrower than HSE06's, which may itself be too wide."], "values": {"refractive_index_at_long_wavelengths": 2.17, "electronic_permittivity": 4.72, "refractive_index_at_589_nm": 2.26, "refractive_index_at_589_nm_by_polarisation": {"across c": 2.35, "along c": 2.06}, "birefringence_at_long_wavelengths": 0.247, "birefringence_at_589_nm": 0.288, "abbe_number": 18, "onset_of_direct_absorption_at_1_per_μm_eV": 3.42, "onset_above_band_gap_eV": 0.26, "onset_of_direct_absorption_at_10_per_μm_eV": 3.74, "direct_absorption_at_589_nm_per_μm": 0, "efficiency_of_an_ideal_solar_cell_0.5_μm_thick_by_direct_absorption_percent": 1.7}, "structure": {"cell": {"a": 6.176, "c": 15.848}, "sites": [["Na", "3a", 0, 0, 0], ["Na", "9e", 0.5, 0, 0], ["Sc", "3b", 0, 0, 0.5], ["Rh", "9d", 0.5, 0, 0.5], ["O", "6c", 0, 0, 0.2321], ["O", "18h", 0.1648, 0.8352, 0.0967]], "relaxed_in": "r²SCAN", "starting_structure": "a calculated one from the Alexandria database"}, "ground_state": {"method": "r²SCAN", "program": "dft", "energy_above_hull_meV_per_atom": 10, "magnetic_order": "none"}, "notes_on_the_results": {"notes": ["Every transition is moved up by 1.52 eV, which makes the least direct gap 3.16 eV, as in HSE06. That is also its band gap. The calculated cell is nearly 4 copies of a smaller one, whose bands it folds together, so the least direct gap here may be an indirect gap of that smaller cell.", "The transition across r²SCAN's least direct gap, at the zone-boundary point k = (0, 0.5, 1) in this cell's folded zone, is forbidden or nearly so: its Kane energy 2|p|²/m is under 0.01 eV. The first transition at that point whose mean Kane energy is 1 eV or more lies 2.77 eV higher.", "Some polarisation reaches 1 per μm at 3.35 eV, and at 3.44 eV all of them do, a spread of 0.09 eV. By axis, it is first reached at 3.44 eV across c and 3.35 eV along c.", "Up to 10 eV, the mean ε₂, smoothed by 0.1 eV, has peaks of 3.9 at 4.7 eV and 9.5 at 7.5 eV.", "Sunlight (AM1.5G) offers 1.2 mA/cm² above the band gap of 3.16 eV, of which a film 500 nm thick on a mirror, with no reflection at its front, absorbs 0.7. With only the radiative loss of a perfect absorber with that gap, a film's efficiency would be 1.7%."]}, "run_times": {"this_property": ["HSE06 single point (16 atoms, 4×4×4 k-mesh): 8 s on 16 vCPUs (AMD EPYC).", "r²SCAN single point with independent-particle optics (16 atoms, 98 k-points, 135 bands, k·p interpolation between the k-points): 98 s on 4 vCPUs (Intel Xeon).", "r²SCAN single point with independent-particle optics (16 atoms, 98 k-points, 1 k-point for the optics, 42 empty bands): 19 s on 4 vCPUs (Intel Xeon).", "Together these used 9.9 vCPU-minutes."]}}